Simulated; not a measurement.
{"formula": "C16H24Br2N4O2S2", "space_group": "P-1", "property": "Bader charges", "method": {"name": "r²SCAN+rVV10, with Bader's analysis of the density", "program": "our DFT code", "known_error": "In our tests on over 100 crystals, our DFT code's and VASP's mean charges of an element differed by 0.01 e in the median, and by about 0.3 e at most, in perchlorates, where our DFT code's match a calculation with all the electrons."}, "notes": ["Sites are numbered by element in the order of the structure's list, and are given only where an element's atoms differ by 0.05 e or more.", "A Bader charge is not an oxidation state: in a salt it's usually smaller, and in an alloy it also counts how the atoms share the space.", "Our own script averages the atoms' charges, and gives any maximum of the density on a bond between two like atoms of a non-metal or metalloid to those atoms.", "The remaining notes are on the crystal's structure and ground state.", "In a crystal of molecules, the gap in r²SCAN+rVV10 was typically 35 to 45% narrower than by G₀W₀ in our tests."], "values": {"mean_charges_e": {"C": 0.18, "H": 0.24, "O": -1.23, "N": -1.33, "S": 0.32, "Br": -0.73}, "charges_of_unlike_sites_e": {"C1": -0.06, "C2": -0.06, "C3": 0.01, "C4": -0.04, "C5": -0.15, "C6": 0.41, "C7": 1.02, "C8": 0.35, "H1": 0.06, "H2": 0.05, "H3": 0.08, "H4": 0.13, "H5": 0.08, "H6": 0.07, "H7": 0.56, "H8": 0.59, "H9": 0.59, "H10": 0.48, "H11": 0.06, "H12": 0.08, "N1": -1.37, "N2": -1.28}, "mean_basin_volumes_Å3": {"C": 9.8, "H": 5.0, "O": 19.2, "N": 13.4, "S": 23.6, "Br": 41.2}}, "structure": {"cell": {"a": 7.216, "b": 8.222, "c": 8.893, "alpha": 74.96, "beta": 85.26, "gamma": 77.22}, "sites": [["C", "2i", 0.0741, 0.1411, 0.4176], ["C", "2i", 0.1061, 0.8341, 0.5125], ["C", "2i", 0.1108, 0.3874, 0.7314], ["C", "2i", 0.1812, 0.9748, 0.4293], ["C", "2i", 0.1644, 0.2185, 0.8451], ["C", "2i", 0.1745, 0.0586, 0.8281], ["C", "2i", 0.2828, 0.9831, 0.0758], ["C", "2i", 0.3709, 0.944, 0.3449], ["H", "2i", 0.015, 0.4804, 0.7848], ["H", "2i", 0.0399, 0.3717, 0.634], ["H", "2i", 0.1339, 0.2507, 0.356], ["H", "2i", 0.1388, 0.0244, 0.7264], ["H", "2i", 0.1898, 0.705, 0.5213], ["H", "2i", 0.2372, 0.4394, 0.6867], ["H", "2i", 0.2452, 0.7975, 0.9613], ["H", "2i", 0.2996, 0.5358, 0.0598], ["H", "2i", 0.3426, 0.5767, 0.88], ["H", "2i", 0.3703, 0.7497, 0.2259], ["H", "2i", 0.4265, 0.0624, 0.3082], ["H", "2i", 0.4744, 0.8452, 0.4199], ["O", "2i", 0.2441, 0.6007, 0.959], ["N", "2i", 0.2396, 0.9282, 0.9568], ["N", "2i", 0.3559, 0.8806, 0.2081], ["S", "2i", 0.2374, 0.2054, 0.0319], ["Br", "2i", 0.4201, 0.4483, 0.3025]], "relaxed_in": "r²SCAN+rVV10", "starting_structure": "a measured one from the Crystallography Open Database"}, "ground_state": {"method": "r²SCAN+rVV10", "program": "our DFT code", "energy_above_hull_meV_per_atom": 158, "magnetic_order": "none"}, "notes_on_the_results": {"notes": ["The remaining notes are on the crystal's structure and ground state.", "Its volume ends 7% smaller than in the measured structure from which it began. The calculation leaves out thermal and zero-point expansion."]}, "run_times": {"this_property": ["Our DFT code, r²SCAN+rVV10 single point with Bader charges (50 atoms, 80 k-points): 31 s on 16 vCPUs (AMD EPYC)."]}}